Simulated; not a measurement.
{"formula": "MgSi2", "space_group": "R-3m", "property": "electric field gradients and quadrupole couplings", "method": {"name": "r²SCAN", "program": "dft", "known_error": "In our tests on 74 crystals, 83 quadrupole couplings of various elements lay typically 10% from the measured ones, and within 25% four times in five, though small ones can be far off."}, "notes": ["The gradients are for atoms at rest. Vzz is the tensor's principal value of largest size. A coupling is the size of eQVzz/h, for the isotope's tabulated quadrupole moment Q (Stone, IAEA, INDC(NDS)-0833, 2021)."], "caution": "Some of these results are doubtful; see the notes after them.", "structure": {"cell": {"a": 3.733, "c": 14.282}, "sites": [["Mg", "3a", 0, 0, 0], ["Si", "6c", 0, 0, 0.2018]], "relaxed_in": "r²SCAN", "starting_structure": "a calculated one from the Alexandria database"}, "values": {"sites": {"Mg": {"Vzz_1e21_V_per_m2": -0.48, "asymmetry": 0.0, "Vzz_axis": "along c (towards a neighbouring Si)", "isotope": "25Mg", "quadrupole_coupling_size_MHz": 2.31, "highest_NQR_line_MHz": 0.694}, "Si": {"Vzz_1e21_V_per_m2": -0.92, "asymmetry": 0.0}}}, "ground_state": {"method": "r²SCAN", "program": "dft", "energy_above_hull_meV_per_atom": 133, "magnetic_order": "none"}, "notes_on_the_results": {"notes": ["At Si, a coarser mesh of k-points may change the gradient by up to a quarter, or by 0.04 × 10²¹ V/m² where it is small.", "The remaining notes are on the crystal's structure and ground state.", "Learned potentials relaxed some other structures of this formula and put them higher, and DFT didn't calculate them, so one may still be lower."]}, "run_times": {"this_property": ["r²SCAN single point with electric field gradients (3 atoms, 18,900 k-points): 7 s on 16 vCPUs (AMD EPYC).", "r²SCAN single point with electric field gradients (3 atoms, 8,575 k-points): 11 s on 4 vCPUs (AMD EPYC).", "Together these used 2.6 vCPU-minutes."]}}